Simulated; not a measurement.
{"formula": "MgS", "space_group": "R3m", "property": "orbital make-up of the electronic states", "method": {"name": "r²SCAN, with Löwdin's projections of the states", "program": "our DFT code", "known_error": "In our tests on 61 crystals, our DFT code and VASP agreed within 0.05 eV on a centre and 1 point on a share nine times in ten, but another choice of orbitals often changes a share by 10 to 60% of itself, and typically moves a centre by 0.1 eV, or by 0.3 for an early metal's d and 0.7 for a metal's p."}, "notes": ["Our DFT code projects the states on free atoms' orbitals, made orthogonal by Löwdin's method, and our own script averages over energy, so counts and shares are approximate.", "A shell's centre is the mean energy of the middle 80% of its filled states, over all its element's atoms, and its marks are the means around their 10% and 90% points. Its count includes its share of the bonds, so a formally empty shell has one too.", "Energies are from the valence-band top, and states are counted down to −17 eV. A shell may have gaps between its marks, so its centre is a mean and needn't be a level. Weight in a distant band can pull a mark far out, and the centre too.", "The shares of the highest filled and the lowest empty state are means over any states that are degenerate with them. Those within 0.3 eV can differ, since a flatter band nearby can outweigh that state.", "The remaining notes are on the crystal's structure and ground state.", "The gap in r²SCAN is typically 20 to 30% too narrow, by our tests."], "caution": "Some of these results are doubtful; see the notes after them.", "values": {"filled_shells": {"S 3p": {"electrons_per_atom": 5.5, "centre_eV": -1.32, "lower_mark_eV": -2.7, "upper_mark_eV": -0.4}}, "shares_within_0.3_eV_of_the_valence_band_top_percent": {"S 3p": 98, "the rest": 2}, "shares_within_0.3_eV_of_the_conduction_band_bottom_percent": {"S 3p": 3, "the rest": 97}, "shares_of_the_highest_filled_state_percent": {"S 3p": 98, "the rest": 2}, "shares_of_the_lowest_empty_state_percent": {"the rest": 100}}, "structure": {"cell": {"a": 4.022, "c": 48.572}, "sites": [["Mg", "3a", 0, 0, 0], ["Mg", "3a", 0, 0, 0.1332], ["Mg", "3a", 0, 0, 0.2663], ["Mg", "3a", 0, 0, 0.3999], ["Mg", "3a", 0, 0, 0.5331], ["S", "3a", 0, 0, 0.0505], ["S", "3a", 0, 0, 0.1837], ["S", "3a", 0, 0, 0.317], ["S", "3a", 0, 0, 0.4505], ["S", "3a", 0, 0, 0.5836]], "relaxed_in": "r²SCAN", "starting_structure": "a calculated one from the Alexandria database"}, "ground_state": {"method": "r²SCAN", "program": "our DFT code", "energy_above_hull_meV_per_atom": 24, "magnetic_order": "none"}, "notes_on_the_results": {"notes": ["The rest of the states lies in shells that aren't named, such as most elements' outer s, or in no orbital, as between the atoms. At the conduction-band bottom it is so large that the named shells are a poor description. Most metals' empty p shells aren't projected on, so their neighbours' counts and shares take in part of that weight.", "The remaining notes are on the crystal's structure and ground state.", "The crystal lies 24 meV per atom above another structure of this formula, a measured one (COD 9008672) in space group Fm-3m."]}, "run_times": {"this_property": ["Our DFT code, r²SCAN single point with density of states (10 atoms, 7×7×7 k-mesh, 16×16×16 k-mesh for the density of states): 46 s on 16 vCPUs (AMD EPYC)."]}}